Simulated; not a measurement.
{"formula": "Sc3ZnN", "space_group": "Imma", "property": "orbital make-up of the electronic states", "method": {"name": "r²SCAN, with Löwdin's projections of the states", "program": "our DFT code", "known_error": "In our tests on 61 crystals, our DFT code and VASP agreed within 0.05 eV on a centre and 1 point on a share nine times in ten, but another choice of orbitals often changes a share by 10 to 60% of itself, and typically moves a centre by 0.1 eV, or by 0.3 for an early metal's d and 0.7 for a metal's p."}, "notes": ["Our DFT code projects the states on free atoms' orbitals, made orthogonal by Löwdin's method, and our own script averages over energy, so counts and shares are approximate.", "A shell's centre is the mean energy of the middle 80% of its filled states, over all its element's atoms, and its marks are the means around their 10% and 90% points. Its count includes its share of the bonds, so a formally empty shell has one too.", "What a shell has below the lowest energy that is counted, as in the 2s bands of N, O and F, is left out, so its count can be short.", "In our tests against measurement (in arXiv:1505.05245 and arXiv:2007.11150), r²SCAN put the d states of Zn and Cd 1.6 to 3.2 eV too high.", "Energies are from the Fermi level, and states are counted down to −12 eV, or −17 for Zn 3d. A shell may have gaps between its marks, so its centre is a mean and needn't be a level. Weight in a distant band can pull a mark far out, and the centre too.", "Densities of states are of both spins, and are converged to about 5%, except beside narrow peaks and in dips. Those at the Fermi level are averaged over about 0.1 eV, so beside a steep edge they take in its tail.", "The rest of the states lies in shells that aren't named, such as most elements' outer s, or in no orbital, as between the atoms. Most metals' empty p shells aren't projected on, so their neighbours' counts and shares take in part of that weight.", "The d shell of Sc is wide enough to take in part of the neighbours' states, so its weight in the filled states and at the Fermi level can be too high."], "caution": "The crystal's structure or ground state is in some doubt; see the notes after the results.", "values": {"filled_shells": {"Sc 3d": {"electrons_per_atom": 1.9, "centre_eV": -1.9, "lower_mark_eV": -4.9, "upper_mark_eV": -0.4}, "Zn 3d": {"electrons_per_atom": 9.9, "centre_eV": -6.88, "lower_mark_eV": -6.9, "upper_mark_eV": -6.8}, "N 2p": {"electrons_per_atom": 4.3, "centre_eV": -4.3, "lower_mark_eV": -5.4, "upper_mark_eV": -3.4}}, "states_at_the_fermi_level_per_eV_per_atom": 0.11, "mean_states_per_eV_per_atom_in_ranges_from_the_fermi_level": {"−1.5 to 0 eV": 0.61, "−0.3 to 0 eV": 0.16, "0 to 0.3 eV": 0.3, "0 to 1.5 eV": 0.65}, "shares_at_the_fermi_level_percent": {"Sc 3d": 85, "Zn 3d": 1, "N 2p": 1, "the rest": 13}, "states_at_the_fermi_level_per_eV_per_atom_of_its_element": {"Sc 3d": 0.16, "Zn 3d": 0.005, "N 2p": 0.004}}, "structure": {"cell": {"a": 6.21, "b": 8.728, "c": 6.176}, "sites": [["Sc", "4e", 0, 0.25, 0.0558], ["Sc", "8g", 0.25, 0.5282, 0.25], ["Zn", "4e", 0, 0.25, 0.5043], ["N", "4a", 0, 0, 0]], "relaxed_in": "r²SCAN", "starting_structure": "a calculated one from the Alexandria database"}, "ground_state": {"method": "r²SCAN", "program": "our DFT code", "energy_above_hull_meV_per_atom": 0, "magnetic_order": "none"}, "notes_on_the_results": {"notes": ["Within 1.5 eV of the Fermi level the density of states, per eV and atom and averaged over about 0.1 eV, is highest (1.36) at the upper end of that range. Within 1.5 eV of the Fermi level it is lowest (0.094) at −0.05 eV.", "The remaining notes are on the crystal's structure and ground state.", "The ground state's bands, in r²SCAN, touch or overlap only slightly, and that functional can close a real gap."]}, "run_times": {"this_property": ["Our DFT code, r²SCAN single point with density of states (10 atoms, 7×7×7 k-mesh, 13×13×13 k-mesh for the density of states): 22 s on 16 vCPUs (AMD EPYC)."]}}